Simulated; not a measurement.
{"formula": "Ba2MgAu4Ga3", "space_group": "P-4m2", "property": "plasma frequency and Fermi velocity", "method": {"name": "r²SCAN", "program": "The DFT code and BoltzTraP2 26.3.1", "known_error": "In our tests on 28 metals, its plasma frequencies missed the measured ones by 13% in the median and were mostly too high, most of all in the magnets Fe and FeSn, at 1.7 and 2.6 times the measured."}, "notes": ["BoltzTraP2 interpolated the bands from 228 irreducible k-points. The sums over the Fermi surface are at 300 K, without spin–orbit coupling. The plasma frequency is Drude's, unscreened. All electrons are taken to have one mean free path λ, which isn't calculated. Correlations that make electrons heavier are left out."], "structure": {"cell": {"a": 4.702, "c": 10.545}, "sites": [["Ba", "2g", 0, 0.5, 0.2565], ["Mg", "1a", 0, 0, 0], ["Au", "1c", 0.5, 0.5, 0.5], ["Au", "1d", 0, 0, 0.5], ["Au", "2g", 0, 0.5, 0.8699], ["Ga", "1b", 0.5, 0.5, 0], ["Ga", "2g", 0, 0.5, 0.6182]], "relaxed_in": "r²SCAN", "starting_structure": "a calculated one from the Alexandria database"}, "values": {"plasma_frequency_eV": 4.09, "rms_fermi_velocity_1e5_m_per_s": 4.71, "resistivity_times_mean_free_path_1e-16_ohm_m2": 15.4, "lowest_plasma_frequency_eV": 4.05, "highest_plasma_frequency_eV": 4.11, "resistivity_times_mean_free_path_along_best_axis_1e-16_ohm_m2": 14.2, "resistivity_times_mean_free_path_along_worst_axis_1e-16_ohm_m2": 18.6}, "ground_state": {"method": "r²SCAN", "program": "dft", "energy_above_hull_meV_per_atom": 34, "magnetic_order": "none"}, "notes_on_the_results": {"notes": ["The plasma frequency is 4.11 eV in the ab plane and 4.05 along c, with a root mean square of 4.09. On their own k-mesh, these sums have 0.67 states per eV and atom at the Fermi level.", "The resistivity times λ is 14.2 × 10⁻¹⁶ Ω m² in the ab plane and 18.6 along c, with a harmonic mean of 15.4."]}, "run_times": {"this_property": ["r²SCAN single point with band energies (10 atoms, 196 k-points, bands at 40 k-points): 35 s on 4 vCPUs (AMD EPYC).", "r²SCAN single point with band energies, 4 runs (10 atoms, 196 k-points): from 18 s (bands at 105 k-points) to 44 s (bands at 320 k-points) on 16 vCPUs (AMD EPYC), summing to 2.1 min.", "BoltzTraP2, band interpolation and Boltzmann transport, 3 runs (10 atoms): from 4 s (7 bands, 40 irreducible k-points) to 8 s (8 bands, 228 irreducible k-points) on 4 vCPUs, summing to 18 s.", "Together these used 38 vCPU-minutes."]}}